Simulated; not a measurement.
{"formula": "Ag3MgF6", "space_group": "P2_1/c", "property": "effective masses", "method": {"name": "r²SCAN without spin–orbit coupling or phonons, as the bare bands' conductivity masses, averaged over each edge's carriers at 300 K", "program": "The DFT code and BoltzTraP2 26.3.1", "known_error": "We have no test on magnets or on bands as narrow as its electrons' and holes', whose masses depend strongly on the functional, and whose real carriers often hop as small polarons."}, "notes": ["A carrier's mass is the harmonic mean over directions.", "The distance to the next band is the least at one k-point, among the states within 0.1 eV of the edge.", "A density-of-states mass is that of one band with both spins which would hold as many carriers.", "The moments are held in their order, which a real crystal may have lost at 300 K. Another order, even of nearly the same energy, can halve or double a heavy mass.", "Values are capped at 50 mₑ. A heavier mass is only rough, and the interpolation's noise can make it far too light.", "Coordinates of k are in the reciprocal axes of the conventional cell.", "The remaining notes are on the crystal's structure and ground state.", "r²SCAN can choose the wrong magnetic order, or give one to a crystal that really has none."], "caution": "Some of these results are doubtful; see the notes after them.", "values": {"electron_mass_mₑ": 13, "electron_masses_by_direction_mₑ": {"along b": 5.3, "at 6° from a": 27, "at 6° from the normal to the ab plane": "over 50"}, "electron_density_of_states_mass_mₑ": 13, "effective_density_of_conduction_states_at_300_K_per_cm3": 1.2e+21, "conduction_bottom_at": "near k = (0.26, 0.46, −0.15)", "distance_to_the_next_conduction_band_of_its_spin_eV": 0.0, "distance_to_the_conduction_bottom_of_the_other_spin_eV": 1.92, "hole_mass_mₑ": 15, "hole_masses_by_direction_mₑ": {"along a": 10, "along b": 13, "normal to the ab plane": 43}, "hole_density_of_states_mass_mₑ": 12, "effective_density_of_valence_states_at_300_K_per_cm3": 1.1e+21, "valence_top_at": "zone-boundary point k = (0.5, 0, 0)", "distance_to_the_next_valence_band_of_its_spin_eV": 0.0, "distance_to_the_valence_top_of_the_other_spin_eV": 0.04}, "structure": {"cell": {"a": 5.428, "b": 5.624, "c": 10.036, "beta": 119.5}, "sites": [["Ag", "2a", 0, 0, 0], ["Ag", "4e", 0.2674, 0.0531, 0.7569], ["Mg", "2d", 0.5, 0, 0.5], ["F", "4e", 0.1897, 0.0346, 0.2897], ["F", "4e", 0.2644, 0.697, 0.0611], ["F", "4e", 0.3717, 0.2076, 0.0625]], "relaxed_in": "r²SCAN", "starting_structure": "a calculated one from the Alexandria database"}, "ground_state": {"method": "r²SCAN", "program": "dft", "energy_above_hull_meV_per_atom": 28, "magnetic_order": "ferromagnetic", "kind_of_order_is_decided_in_this_method": false}, "notes_on_the_results": {"notes": ["Electrons, whose edge lies at a point near k = (0.26, 0.46, −0.15): 5.29 mₑ along b, 27.2 at 6° from a and 260 at 6° from the normal to the ab plane, with a harmonic mean of 13.1. Their density-of-states mass, that of one band with both spins which would hold as many carriers as all their valleys do, is 13.0 mₑ. At the edge's own wavevector, the next band of its spin lies 0.01 eV higher. Among the states within 0.1 eV of the edge, that vertical distance falls to zero. The other spin's edge lies about 1.92 eV higher.", "HSE06 puts the conduction bottom at zone-boundary point k = (0.5, 0.5, −0.5), so the electrons' masses may differ from these.", "The gap of these bands, 0.30 eV, is well under HSE06's, 1.60, so their edges may be other states than the real ones, or have other shapes.", "The remaining notes are on the crystal's structure and ground state.", "The magnetic order is undecided, since the lowest states are too close to rank with confidence.", "The gap depends on the order: in r²SCAN and on the same k-points, another state, with opposed spins and no net moment, has a gap that is 0.07 eV wider.", "Without a U, the gap in r²SCAN of a compound with moments on an open d shell can be several times too narrow."]}, "run_times": {"this_property": ["r²SCAN single point with band energies, 6 runs (20 atoms, 160 k-points, spin-polarised): from 22 s (bands at 2 k-points) to 59 s (bands at 320 k-points) on 16 vCPUs (AMD EPYC), summing to 4.2 min.", "BoltzTraP2, band interpolation and Boltzmann transport (20 atoms, 18 bands, 481 irreducible k-points): 8 s on 4 vCPUs (Intel Xeon).", "Together these used 68 vCPU-minutes."]}}